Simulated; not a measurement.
{"formula": "Zn5Ga2Al2", "space_group": "Imma", "property": "plasma frequency and Fermi velocity", "method": {"name": "r²SCAN", "program": "The DFT code and BoltzTraP2 26.3.1", "known_error": "In our tests on 28 metals, its plasma frequencies missed the measured ones by 13% in the median and were mostly too high, most of all in the magnets Fe and FeSn, at 1.7 and 2.6 times the measured."}, "notes": ["BoltzTraP2 interpolated the bands from 6231 irreducible k-points. The sums over the Fermi surface are at 300 K, without spin–orbit coupling. The plasma frequency is Drude's, unscreened. All electrons are taken to have one mean free path λ, which isn't calculated. Correlations that make electrons heavier are left out."], "structure": {"cell": {"a": 8.422, "b": 13.564, "c": 5.106}, "sites": [["Zn", "4e", 0, 0.25, 0.886], ["Zn", "8g", 0.25, 0.0511, 0.25], ["Zn", "8h", 0, 0.1424, 0.4225], ["Ga", "4a", 0, 0, 0], ["Ga", "4c", 0.25, 0.25, 0.25], ["Al", "8g", 0.25, 0.6446, 0.25]], "relaxed_in": "r²SCAN", "starting_structure": "a calculated one from the Alexandria database"}, "values": {"plasma_frequency_eV": 6.88, "rms_fermi_velocity_1e5_m_per_s": 9.6, "resistivity_times_mean_free_path_1e-16_ohm_m2": 10.7, "lowest_plasma_frequency_eV": 6.51, "highest_plasma_frequency_eV": 7.56, "resistivity_times_mean_free_path_along_best_axis_1e-16_ohm_m2": 9.42, "resistivity_times_mean_free_path_along_worst_axis_1e-16_ohm_m2": 11.7}, "ground_state": {"method": "r²SCAN", "program": "dft", "energy_above_hull_meV_per_atom": 111, "magnetic_order": "none"}, "notes_on_the_results": {"notes": ["The plasma frequency is 7.56 eV along c, 6.51 along a and 6.51 along b, with a root mean square of 6.88. On their own k-mesh, these sums have 0.32 states per eV and atom at the Fermi level.", "The resistivity times λ is 9.42 × 10⁻¹⁶ Ω m² along c, 11.3 along a and 11.7 along b, with a harmonic mean of 10.7."]}, "run_times": {"this_property": ["r²SCAN single point with band energies, 15 runs (18 atoms, 192 k-points): from 12 s (bands at 54 k-points) to 2.7 min (bands at 1,558 k-points) on 16 vCPUs, summing to 20 min.", "BoltzTraP2, band interpolation and Boltzmann transport, 5 runs (18 atoms): from 10 s (8 bands, 54 irreducible k-points) to 39 s (9 bands, 2,207 irreducible k-points) on 4 vCPUs (Intel Xeon), summing to 95 s.", "BoltzTraP2, band interpolation and Boltzmann transport (18 atoms, 9 bands, 6,231 irreducible k-points): 2.4 min on 32 vCPUs (AMD EPYC).", "Together these used 6.6 vCPU-hours."]}}